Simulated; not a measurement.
{"formula": "C14H13NO6", "space_group": "P-1", "property": "band gap", "method": {"name": "HSE06, without phonons or spin–orbit coupling, but for the values that name the coupling", "program": "dft", "known_error": ""}, "notes": ["HSE06's band edges were sought on its k-mesh, at points where the ground state's bands lie at or near their edges, and where its own levels pointed to a narrower gap. So a place that symmetry doesn't fix is usually taken from those bands, and is only rough.", "Coordinates of k are in the reciprocal axes of the conventional cell."], "structure": {"cell": {"a": 6.798, "b": 8.799, "c": 11.302, "alpha": 103.24, "beta": 97.38, "gamma": 110.53}, "sites": [["C", "2i", -0.0068, 0.357, 0.3301], ["C", "2i", 0.0629, 0.5152, 0.3116], ["C", "2i", 0.1477, 0.5993, 0.894], ["C", "2i", 0.1489, 0.783, 0.7682], ["C", "2i", 0.22, 0.7607, 0.8816], ["C", "2i", 0.2302, 0.959, 0.7569], ["C", "2i", 0.2249, 0.1294, 0.6264], ["C", "2i", 0.247, 0.9554, 0.2578], ["C", "2i", 0.2532, 0.1527, 0.1285], ["C", "2i", 0.3188, 0.3137, 0.1134], ["C", "2i", 0.3229, 0.1285, 0.242], ["C", "2i", 0.458, 0.4536, 0.2134], ["C", "2i", 0.465, 0.2697, 0.3416], ["C", "2i", 0.4712, 0.568, 0.6738], ["H", "2i", 0.0493, 0.3425, 0.419], ["H", "2i", 0.0461, 0.659, 0.1905], ["H", "2i", 0.1764, 0.6301, 0.3819], ["H", "2i", 0.1677, 0.2109, 0.6882], ["H", "2i", 0.1574, 0.1097, 0.5291], ["H", "2i", 0.2, 0.5702, 0.9774], ["H", "2i", 0.1489, 0.0425, 0.0516], ["H", "2i", 0.1386, 0.2445, 0.947], ["H", "2i", 0.3321, 0.8667, 0.9587], ["H", "2i", 0.4003, 0.1815, 0.6456], ["H", "2i", 0.3666, 0.4598, 0.5953], ["H", "2i", 0.4805, 0.1265, 0.4394], ["H", "2i", 0.507, 0.5782, 0.1993], ["O", "2i", 0.1061, 0.8336, 0.1682], ["O", "2i", 0.1487, 0.9635, 0.6448], ["O", "2i", 0.2526, 0.3456, 0.0072], ["O", "2i", 0.3552, 0.0819, 0.8406], ["O", "2i", 0.3227, 0.9361, 0.3585], ["O", "2i", 0.4556, 0.7476, 0.549], ["N", "2i", -0.0086, 0.5326, 0.2013]], "relaxed_in": "r²SCAN+rVV10", "starting_structure": "a measured one from the Crystallography Open Database"}, "values": {"band_gap_eV": 2.45, "gap_type": "indirect", "valence_top_at": "near k = (0.19, 0.23, 0.14)", "conduction_bottom_at": "zone-boundary point k = (0.5, −0.5, 0.5)", "least_direct_gap_eV": 2.48, "least_direct_gap_at": "near k = (0.24, 0.3, 0.01)", "band_gap_with_spin_orbit_eV": 2.45}, "ground_state": {"method": "r²SCAN+rVV10", "program": "dft", "energy_above_hull_meV_per_atom": 211, "band_gap_eV": 1.66, "magnetic_order": "none"}, "notes_on_the_results": {"notes": ["Spin–orbit coupling doesn't change the gap in r²SCAN on this structure, and so is taken not to change HSE06's.", "The remaining notes are on the crystal's structure and ground state.", "Its volume ends 10% smaller than in the measured structure from which it began. The calculation leaves out thermal and zero-point expansion."]}, "run_times": {"this_property": ["HSE06 single point with band energies (68 atoms, 18 k-points, bands at 8 k-points): 77 s on 32 vCPUs (Intel Xeon).", "r²SCAN single point, 2 runs (68 atoms): 7 s (18 k-points) and 19 s (72 k-points) on 16 vCPUs (AMD EPYC).", "r²SCAN single point with band energies, 2 runs (68 atoms, 18 k-points): 18 s (bands at 52 k-points) and 25 s (bands at 85 k-points) on 16 vCPUs.", "r²SCAN+SOC single point with band energies (68 atoms, 18 k-points, with a search for the band edges over many further k-points): 21 s on 16 vCPUs (AMD EPYC).", "Together these used 65 vCPU-minutes.", "Of these, the runs added for a study of the band edges with spin–orbit coupling (methods run: r²SCAN, r²SCAN+SOC) used 24 vCPU-minutes.", "A calculation may also rest on runs that weren't added for it."]}}